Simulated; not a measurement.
{"formula": "NaClO4·2H2O", "space_group": "P-1", "property": "dielectric response", "method": {"name": "r²SCAN perturbation theory for the field, and r²SCAN+rVV10 finite displacements for the vibrations, at 0 K", "program": "dft"}, "notes": ["Harmonic stretches of bonds to H lie several per cent above the real ones.", "Any group that turns in the real crystal, and would add to the static permittivity, is held here in one orientation.", "The indices and the reflectance, at normal incidence, hold well below the gap and above the vibrations, and the polarisability is by Clausius and Mossotti's relation. A single permittivity is a mean over directions, and the single index and the reflectance follow from the mean electronic permittivity. The principal indices are listed lowest first, and the birefringence is their spread.", "Tensors have x along a and y in the plane of a and b, and a Born tensor is that of the atom at its site's listed position, with a row for each direction of the field. An element's sites are numbered in the structure's order.", "The listed frequencies are harmonic, at Γ and transverse, with each degenerate set given once. Stability away from Γ wasn't calculated.", "The remaining notes are on the crystal's structure and ground state.", "The gap in r²SCAN+rVV10 is typically 20 to 30% too narrow, by our tests."], "caution": "Some of these results are doubtful; see the notes after them.", "values": {"static_permittivity": 4.76, "electronic_permittivity": 2.09, "ionic_permittivity": 2.67, "refractive_index": 1.45, "principal_refractive_indices": [1.43, 1.444, 1.463], "birefringence": 0.033, "reflectance_below_the_gap": 0.033, "electronic_polarisability_Å3_per_formula_unit": 8.15, "static_permittivity_tensor": [[5.17, -0.53, 0.36], [-0.53, 4.51, 0.66], [0.36, 0.66, 4.59]], "electronic_permittivity_tensor": [[2.06, 0.02, 0], [0.02, 2.1, 0.03], [0, 0.03, 2.12]], "born_charges_e": [{"site": "Na", "mean": 1.07, "tensor": [[1.05, -0.03, -0.07], [-0.01, 1.13, 0.06], [-0.06, -0.08, 1.05]]}, {"site": "H1", "mean": 0.55, "tensor": [[0.41, 0, 0.05], [0.02, 0.4, 0.2], [-0.02, 0.13, 0.85]]}, {"site": "H2", "mean": 0.45, "tensor": [[0.49, -0.08, 0.08], [-0.07, 0.43, 0.08], [0.08, 0.14, 0.43]]}, {"site": "H3", "mean": 0.47, "tensor": [[0.45, -0.01, -0.18], [-0.03, 0.47, -0.05], [-0.13, -0.02, 0.5]]}, {"site": "H4", "mean": 0.53, "tensor": [[0.53, 0.35, 0.07], [0.2, 0.75, 0.04], [0.03, -0.01, 0.32]]}, {"site": "Cl", "mean": 3.27, "tensor": [[3.33, -0.01, -0.02], [0.14, 3.2, 0.04], [0.05, 0.16, 3.28]]}, {"site": "O1", "mean": -1.06, "tensor": [[-0.93, 0.5, 0.04], [0.46, -1.53, -0.07], [0.06, -0.08, -0.71]]}, {"site": "O2", "mean": -0.9, "tensor": [[-0.89, 0.03, -0.03], [-0.01, -0.84, -0.19], [-0.01, -0.15, -0.96]]}, {"site": "O3", "mean": -1.14, "tensor": [[-0.91, -0.34, -0.34], [-0.38, -1.16, -0.51], [-0.36, -0.53, -1.35]]}, {"site": "O4", "mean": -1.13, "tensor": [[-0.74, -0.02, 0], [-0.03, -0.9, 0.33], [-0.02, 0.37, -1.75]]}, {"site": "O5", "mean": -1.22, "tensor": [[-1.86, -0.23, 0.35], [-0.24, -0.9, 0.06], [0.35, 0, -0.91]]}, {"site": "O6", "mean": -0.91, "tensor": [[-0.93, -0.16, 0.06], [-0.05, -1.03, 0.02], [0.05, 0.08, -0.76]]}], "infrared_active_frequencies_cm-1": [67, 86, 96, 103, 146, 155, 171, 188, 209, 248, 268, 292, 395, 435, 449, 462, 488, 521, 593, 610, 621, 646, 660, 942, 1064, 1107, 1150, 1635, 1654, 3607, 3632, 3747, 3753], "permittivity_that_each_adds": [0.23, 0.35, 0.16, 0.19, 0.16, 0.08, 0.22, 0.08, 0.06, 0.1, 0.01, 0.03, 0.22, 0.07, 0.01, 0.03, 0.14, 0.08, 0.13, 0.02, 0.0, 0.03, 0.02, 0.0, 0.07, 0.06, 0.05, 0.01, 0.0, 0.01, 0.01, 0.0, 0.0], "other_optical_frequencies_cm-1": [33, 63, 81, 89, 98, 110, 128, 156, 165, 167, 188, 213, 246, 266, 302, 375, 398, 447, 468, 477, 504, 588, 614, 627, 650, 659, 944, 1069, 1127, 1159, 1645, 1674, 3606, 3632, 3744, 3752], "highest_polar_longitudinal_frequency_cm-1": 3767}, "structure": {"cell": {"a": 6.012, "b": 6.895, "c": 7.399, "alpha": 63.9, "beta": 84.4, "gamma": 68.81}, "sites": [["Na", "2i", 0.2067, 0.1092, 0.0121], ["H", "2i", 0.1463, 0.6947, 0.3107], ["H", "2i", 0.2711, 0.6107, 0.1544], ["H", "2i", 0.4523, 0.1743, 0.6405], ["H", "2i", 0.4478, 0.929, 0.7257], ["Cl", "2i", 0.2218, 0.6451, 0.7242], ["O", "2i", 0.0303, 0.8432, 0.7263], ["O", "2i", 0.1612, 0.7465, 0.1664], ["O", "2i", 0.1542, 0.5675, 0.5929], ["O", "2i", 0.2816, 0.4581, 0.9269], ["O", "2i", 0.4335, 0.7068, 0.6528], ["O", "2i", 0.4529, 0.0439, 0.7661]], "relaxed_in": "r²SCAN+rVV10", "starting_structure": "a calculated one from the Materials Project"}, "ground_state": {"method": "r²SCAN+rVV10", "program": "dft", "energy_above_hull_meV_per_atom": 32, "magnetic_order": "none"}, "notes_on_the_results": {"notes": ["Light that passes straight through the layers has indices of 1.431 and 1.451, which differ by 0.020.", "For a field straight across the layers the static permittivity is 4.59. Of the 2.67 that the ions add to the mean permittivity, 0.35 comes from the vibration at 86 cm⁻¹ (kinetic energy 70% O and 19% Na), 0.23 from that at 67 cm⁻¹ (92% O) and 0.22 from that at 171 cm⁻¹ (78% O and 16% H). The polar vibrations' mean frequency, weighted by what each adds and taken over inverse squares, is 128 cm⁻¹.", "The lowest optical vibration's kinetic energy is 74% O and 12% Na, and the highest one's 94% H.", "The lowest vibration at Γ, at 33 cm⁻¹, is too near zero to tell whether the crystal would distort.", "The structure's symmetry forbids piezoelectricity."], "on_the_method": {"known_error": "In our tests against measurements, in r²SCAN, electronic permittivities of main-group and closed-shell compounds were typically 4% too high (65 crystals), and static ones under 20 were 4% off (85, mostly measured at room temperature), but no tested crystal was molecular or hydrogen-bonded."}}, "run_times": {"this_property": ["r²SCAN+rVV10 finite-difference Γ-point phonons with their ground state (24 atoms, 48 k-points): 3.9 min on 16 vCPUs (AMD EPYC).", "r²SCAN DFPT permittivity and Born charges with their ground state (24 atoms, 48 k-points, further k-points of its own for the field's response): 15 s on 16 vCPUs (AMD EPYC).", "Together these used 67 vCPU-minutes."]}}